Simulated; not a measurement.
{"film": "amorphous In–Ga–Zn oxide (In:Ga:Zn = 1:3:6)", "defect": "one Cl in place of an O", "method": "Plane-wave PAW DFT in our DFT code, at the one k-point (¼, ¼, ¼) and at the film's own fixed lattice. r²SCAN found the structures, with the middle of a smooth cutoff at 330 eV in the searches and then at 540 eV. HSE06, DD-PBE0 and HISS are single points at those structures, at 510 eV. DD-PBE0 has 1/ε∞ = 0.288 of exact exchange, by the film's calculated ε∞, and HISS is a double range-separated hybrid. An even number of electrons was relaxed without spin, and then tested for a lower magnetic state in r²SCAN, but not in the hybrids. \"HSE06, relaxed\" is no single point, but has each structure converged again in HSE06. At each charge DFT relaxed starting structures about the site. Where a first round of those gave a form of the wanted sort, with an even number of electrons, a learned potential proposed more. The lowest form of that sort was taken, which needn't be the lowest in the cell. Where hops were searched, it then settled, step by step, into any lower minimum that it reaches with its charge kept, either over less than 0.2 eV or, if that minimum is no hop away, by a way no higher than its lowest hop. The film wasn't annealed about it. At +1 it's the ion Cl⁻ at the chosen O's site, or within 2.5 Å of it. At −1, r²SCAN searched for a form that traps two further electrons on metals, of which one lies within 4.2 Å of that site or of the ion. Where there is none, or the level (+1/−1) lies over the conduction edge, it's a shallow donor as far as this search shows, and any such trap is at most metastable. Its starts had the ion at or beside its site, so that form and level are for an ion that has had no time to diffuse away. Parting into a neutral vacancy and a distant ion is often lower, and is estimated apart, where both were calculated. That adds the vacancy's formation energy to that of the added ion that is its cell's lowest in r²SCAN, with no interaction or barrier. Charge 0 wasn't searched, since all three traps of one electron that we tested gave it to the band in a larger cell. A formation energy has the Fermi level at the same method's conduction edge, counts Cl from ½Cl₂ and O from ½O₂ at rest, and has Kumagai and Oba's correction for a charge's images. A level (q/q′) is the Fermi level at which those charges' lowest forms tie. Unless they say otherwise, levels are counted from the same method's conduction edge in the perfect cell, with its atoms at rest, so a positive one is in the band. The valence edge is that cell's highest filled level, and a level under it means that the holes would rather be in the band. Two charges' forms may lie at different places, and what is calculated from both then includes the energy of that move. A site that has no such form, as one that traps nothing, has no value. Two sites that lead to one form count once. Each quantity is over the sites that have it in all the methods shown, if there are at least four, and a method that lacks over a fifth of its sites isn't shown. Any groups are by the metals about the defect's anion, or for a level or a filling about the O that was taken out.", "film's_making": "The film is modelled by 8 cubic, periodic and stoichiometric cells of 154 atoms, with no surface and no hydrogen of their own. A learned potential cooled each from a melt, at 10 K/ps from 1,900 to 700 K, at no pressure. r²SCAN relaxed the cells to zero pressure, though a cube keeps a shear stress of about 1 GPa, and aged them: it put a vacancy (neutral, and +2) or a proton at each O, or a hydride beside each metal atom, relaxed, undid that and relaxed again, and kept any form that was over 0.04 eV lower with no O–O or metal–metal bond. A wider search can still find lower ones. A sputtered or ALD film isn't made so, and its structure may differ.", "known_errors": {"levels": "At 30 sites of ten such defects in three compositions, r²SCAN's search was repeated with up to twice the starts and other random shakes. Of their 55 forms, 51 kept their energy within 0.05 eV. The other four differed by 0.3 to 0.5 eV (20 to 35% of r²SCAN's mean gap), two each way, so a search can miss a lower form. The two that fell were among the five traps beside F or Cl, so the level (+1/−1) may well be too high, there by 0.15 eV. In cells four times as large, relaxed again in r²SCAN at the lower cutoff and with no new search, 55 formation energies moved by 0.13 eV, and 39 levels by 0.12 (root mean squares; both about 9% of that gap). Those of charged added O, of two holes and of two trapped electrons moved by up to 0.5. At the same structures, 16 r²SCAN levels differed in VASP by 0.04 eV, and 47 formation energies by 0.08 (root mean squares; 3 and 6% of that gap). At 15 sites this defect's formation energy at +1 was higher there, by 0.13 eV (9%) on average, for a reason that we haven't traced. From each method's conduction edge, 27 two-electron levels of added O, and of N, F or Cl in an O's place, lay on average 0.60 eV higher in r²SCAN than in the RPA with G₀W₀'s edge, and 0.42 higher in HSE06 (20 and 14% of G₀W₀'s gap). DD-PBE0's and HISS's differed from the RPA's by 2 and 4% of it (root mean squares)."}, "lab_check": {"levels": "No energy or level of this defect in an amorphous film was compared with a measurement, so those and their trends with composition are unchecked. In crystals, the enthalpies of making ZnCl₂, GaCl₃ and InCl₃ from their metals' oxides and Cl₂, with O₂ given off, were compared with measured ones, at 298 K and with r²SCAN's harmonic modes. HSE06's were 0.06 eV off for each Cl (a root mean square; 25% of these small enthalpies), within our bar of 0.2 eV, r²SCAN's 28%, DD-PBE0's 24% and HISS's 9%. HSE06's changes between metals were off by 12% of the measured changes, within our bar of 50%. None has dispersion, which would lower these open crystals, so errors may cancel there. HSE06's gap of amorphous InGaZnO₄ is 21% under measured ones, and DD-PBE0's and HISS's are 8 to 9% over."}, "density_g/cm³": 5.44, "sites": "8 in 8 cells, each an O that was chosen at random, apart from its cell's others", "of_which_had_their_hops_searched,_and_so_could_settle_lower": 8, "mean_gap_eV": {"r²SCAN": 1.45, "HSE06": 2.63, "DD-PBE0": 3.7, "HISS": 3.53, "HSE06, relaxed": 2.67}, "sites_with_a_form_from_r²SCAN's_search,_by_charge": {"+1": 8, "−1": 8}, "sites_with_both_even_charges,_by_the_stablest_at_the_conduction_edge": {"r²SCAN": {"+1": 8}, "HSE06": {"+1": 7, "−1": 1}, "DD-PBE0": {"+1": 5, "−1": 3}, "HISS": {"+1": 5, "−1": 3}, "HSE06, relaxed": {"+1": 5, "−1": 2}}, "the level (+1/−1) from the conduction edge, in eV": {"sites": 7, "mean": {"r²SCAN": 0.6, "HSE06": 0.39, "DD-PBE0": -0.04, "HISS": 0.13, "HSE06, relaxed": 0.35}, "standard_deviation": {"r²SCAN": 0.39, "HSE06": 0.41, "DD-PBE0": 0.42, "HISS": 0.46, "HSE06, relaxed": 0.42}, "least": {"r²SCAN": 0.09, "HSE06": -0.16, "DD-PBE0": -0.59, "HISS": -0.41, "HSE06, relaxed": -0.19}, "most": {"r²SCAN": 1.14, "HSE06": 0.96, "DD-PBE0": 0.54, "HISS": 0.75, "HSE06, relaxed": 0.94}, "note": "At 4 of the 7 the trap is shallow in r²SCAN, and a larger cell may not hold it."}, "the formation energy at charge +1, in eV": {"sites": 8, "mean": {"r²SCAN": 1.46, "HSE06": 1.83, "DD-PBE0": 2.25, "HISS": 2.23, "HSE06, relaxed": 1.86}, "standard_deviation": {"r²SCAN": 0.64, "HSE06": 0.68, "DD-PBE0": 0.71, "HISS": 0.82, "HSE06, relaxed": 0.68}, "least": {"r²SCAN": 0.47, "HSE06": 0.75, "DD-PBE0": 1.12, "HISS": 0.91, "HSE06, relaxed": 0.77}, "most": {"r²SCAN": 2.4, "HSE06": 2.84, "DD-PBE0": 3.32, "HISS": 3.52, "HSE06, relaxed": 2.85}}, "the formation energy at charge −1, in eV": {"sites": 7, "mean": {"r²SCAN": 2.58, "HSE06": 2.53, "DD-PBE0": 2.09, "HISS": 2.4, "HSE06, relaxed": 2.48}, "standard_deviation": {"r²SCAN": 0.93, "HSE06": 1.0, "DD-PBE0": 1.02, "HISS": 1.1, "HSE06, relaxed": 1.0}, "least": {"r²SCAN": 0.64, "HSE06": 0.43, "DD-PBE0": -0.06, "HISS": 0.08, "HSE06, relaxed": 0.4}, "most": {"r²SCAN": 3.34, "HSE06": 3.25, "DD-PBE0": 2.83, "HISS": 3.17, "HSE06, relaxed": 3.21}, "note": "At 4 of the 7 the trap is shallow in r²SCAN, and a larger cell may not hold it."}, "the Fermi level at which the ion at charge +1 would take two electrons and part into a neutral vacancy and a distant ion, from the conduction edge, in eV": {"sites": 8, "mean": {"r²SCAN": 0.49, "HSE06": 0.29, "DD-PBE0": -0.14, "HISS": 0.03, "HSE06, relaxed": 0.26}, "standard_deviation": {"r²SCAN": 0.33, "HSE06": 0.35, "DD-PBE0": 0.37, "HISS": 0.44, "HSE06, relaxed": 0.35}, "least": {"r²SCAN": -0.07, "HSE06": -0.29, "DD-PBE0": -0.75, "HISS": -0.66, "HSE06, relaxed": -0.34}, "most": {"r²SCAN": 0.92, "HSE06": 0.72, "DD-PBE0": 0.33, "HISS": 0.63, "HSE06, relaxed": 0.69}, "note": "At 1 of the 8 the vacancy is shallow in r²SCAN."}, "the energy of filling the same site's vacancy from ½Cl₂, from charge 0 to +1, with electrons at the conduction edge, in eV": {"sites": 8, "mean": {"r²SCAN": -2.23, "HSE06": -1.71, "DD-PBE0": -1.38, "HISS": -1.74, "HSE06, relaxed": -1.68}, "standard_deviation": {"r²SCAN": 0.69, "HSE06": 0.71, "DD-PBE0": 0.74, "HISS": 0.87, "HSE06, relaxed": 0.71}, "least": {"r²SCAN": -2.94, "HSE06": -2.47, "DD-PBE0": -2.16, "HISS": -2.72, "HSE06, relaxed": -2.44}, "most": {"r²SCAN": -1.36, "HSE06": -0.79, "DD-PBE0": -0.39, "HISS": -0.52, "HSE06, relaxed": -0.77}}, "the energy of filling the same site's vacancy from ½Cl₂, from charge +2 to +1, with electrons at the conduction edge, in eV": {"sites": 8, "mean": {"r²SCAN": -2.3, "HSE06": -2.25, "DD-PBE0": -2.78, "HISS": -2.85, "HSE06, relaxed": -2.27}, "standard_deviation": {"r²SCAN": 0.55, "HSE06": 0.58, "DD-PBE0": 0.59, "HISS": 0.61, "HSE06, relaxed": 0.58}, "least": {"r²SCAN": -3.44, "HSE06": -3.48, "DD-PBE0": -4.03, "HISS": -4.19, "HSE06, relaxed": -3.5}, "most": {"r²SCAN": -1.7, "HSE06": -1.62, "DD-PBE0": -2.14, "HISS": -2.16, "HSE06, relaxed": -1.63}}}